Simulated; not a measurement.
{"formula": "Rb2CuCdF6", "space_group": "P4/mmm", "property": "refractive index and optical absorption", "method": {"name": "r²SCAN by independent particles, moved to HSE06's gap, without excitons, local fields, phonons or spin–orbit coupling", "program": "dft", "known_error": "We have no test on magnets, and in our tests on 54 other crystals with direct gaps over 1.2 eV, it missed the refractive index measured below the gap by 3% on average."}, "notes": ["The onsets share the error of HSE06's gap. In our tests on 44 magnetic insulators of 3d metals, HSE06 missed the measured gap, mostly an edge of absorption, by 0.7 eV on average, and was usually too wide.", "The remaining notes are on the crystal's structure and ground state.", "r²SCAN can choose the wrong magnetic order, or give one to a crystal that really has none."], "caution": "Some of these results are doubtful; see the notes after them.", "structure": {"cell": {"a": 5.884, "c": 4.432}, "sites": [["Rb", "2e", 0, 0.5, 0.5], ["Cu", "1a", 0, 0, 0], ["Cd", "1c", 0.5, 0.5, 0], ["F", "1b", 0, 0, 0.5], ["F", "1d", 0.5, 0.5, 0.5], ["F", "4j", 0.2345, 0.2345, 0]], "relaxed_in": "r²SCAN", "starting_structure": "a calculated one, made by putting other elements into a structure from the Materials Project or the Crystallography Open Database and relaxing it with the learned potential PET-OMat"}, "values": {"refractive_index_at_long_wavelengths": 1.5, "electronic_permittivity": 2.25, "refractive_index_at_589_nm": 1.51, "refractive_index_at_589_nm_by_polarisation": {"across c": 1.52, "along c": 1.48}, "birefringence_at_long_wavelengths": 0.038, "birefringence_at_589_nm": 0.042, "abbe_number": 74, "onset_of_direct_absorption_at_1_per_μm_eV": 3.89, "onset_above_band_gap_eV": 0.15, "onset_of_direct_absorption_at_10_per_μm_eV": 5.83, "direct_absorption_at_589_nm_per_μm": 0, "efficiency_of_an_ideal_solar_cell_0.5_μm_thick_by_direct_absorption_percent": 0.1}, "ground_state": {"method": "r²SCAN", "program": "dft", "energy_above_hull_meV_per_atom": 25, "magnetic_order": "antiferromagnetic"}, "notes_on_the_results": {"notes": ["Every transition is moved up by 3.16 eV, which makes the least direct gap 3.89 eV, as in HSE06. The band gap in HSE06 is 3.75 eV, and without phonons nothing is absorbed between the two.", "The transition across r²SCAN's least direct gap is forbidden or nearly so: its Kane energy 2|p|²/m is under 0.01 eV. No transition at that point up to 3.0 eV higher has a mean Kane energy of 1 eV.", "Some polarisation reaches 1 per μm at 3.89 eV, but from 3.98 to 5.72 eV none does, and only at 5.76 eV do they all. By axis, it is first reached at 3.89 eV across c and 5.76 eV along c. In between, the strongest absorption falls back to 0.00 per μm, at 4.34 eV.", "Up to 11 eV, the mean ε₂, smoothed by 0.1 eV, has peaks of 0.74 at 5.9 eV, 0.82 at 7.4 eV, 0.68 at 8.2 eV and 1.0 at 9.5 eV.", "The shift exceeds the gap that it corrects, so the strength of the absorption near the edge is uncertain. Where that absorption is strong, the index is uncertain too, even at long wavelengths. In a magnet one shift for all transitions is crude, and those within an ion's own shell, which colour many such crystals, are missing.", "A weaker band lies below the main absorption, and the onset at 1 per μm may be either's.", "The remaining notes are on the crystal's structure and ground state.", "Without a U, the gap in r²SCAN of a compound with moments on an open d shell can be several times too narrow."]}, "run_times": {"this_property": ["HSE06 single point with band energies (20 atoms, 3×3×3 k-mesh, bands at 6 k-points, spin-polarised): 63 s on 16 vCPUs (Intel Xeon).", "r²SCAN single point with independent-particle optics (20 atoms, 288 k-points, 144-point k-mesh for the optics, 163 bands, k·p interpolation between the k-points, spin-polarised): 48 s on 16 vCPUs (AMD EPYC).", "r²SCAN single point with independent-particle optics (20 atoms, 288 k-points, 1 k-point for the optics, 27 empty bands, spin-polarised): 52 s on 16 vCPUs (Intel Xeon).", "Together these used 43 vCPU-minutes."]}}